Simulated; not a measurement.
{"formula": "NaGa4I5", "space_group": "I4/m", "property": "band gap", "method": {"name": "HSE06, without phonons or spin–orbit coupling, but for the values that name the coupling", "program": "dft", "known_error": "In our tests on 31 oxides and halides of Zn, Cd, Ga, In, Ge, Sn or Sb, HSE06's gap was nearly always narrower than the measured one, by 0.55 eV on average."}, "notes": ["The change that spin–orbit coupling makes to the gap is from HSE06 made self-consistent with it.", "Coordinates of k are in the reciprocal axes of the conventional cell."], "structure": {"cell": {"a": 10.264, "c": 6.487}, "sites": [["Na", "2a", 0, 0, 0], ["Ga", "8h", 0.201, 0.3969, 0], ["I", "2b", 0, 0, 0.5], ["I", "8h", 0.0992, 0.7057, 0]], "relaxed_in": "r²SCAN+rVV10", "starting_structure": "a calculated one from the Alexandria database"}, "values": {"band_gap_eV": 2.22, "gap_type": "direct", "valence_top_at": "zone-boundary point k = (0.5, 0, 0.5)", "conduction_bottom_at": "zone-boundary point k = (0.5, 0, 0.5)", "least_direct_gap_eV": 2.22, "band_gap_with_spin_orbit_eV": 2.17, "least_direct_gap_with_spin_orbit_eV": 2.17}, "ground_state": {"method": "r²SCAN+rVV10", "program": "dft", "energy_above_hull_meV_per_atom": 100, "band_gap_eV": 1.89, "band_gap_with_spin_orbit_eV": 1.84, "magnetic_order": "none"}, "run_times": {"this_property": ["HSE06 single point with band energies, 2 runs (10 atoms): 23 s (3×3×3 k-mesh, bands at 1 k-point) and 30 s (45 k-points, bands at 2 k-points) on 16 vCPUs (Intel Xeon).", "HSE06+SOC single point with band energies (10 atoms, 3×3×3 k-mesh, bands at 1 k-point): 1.8 min on 32 vCPUs (Intel Xeon).", "Together these used 71 vCPU-minutes."]}}